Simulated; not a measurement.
{"formula": "C2H3Cl3GaN", "space_group": "Pnma", "property": "band gap", "method": {"name": "HSE06, without phonons or spin–orbit coupling, but for the values that name the coupling", "program": "dft", "known_error": "In our tests on crystals of molecules or rare-gas atoms, HSE06's gap was 2 to 4.6 eV narrower than our G₀W₀'s and 3.8 narrower than one measured band gap, though 0.3 above one edge of absorption."}, "structure": {"cell": {"a": 9.061, "b": 7.246, "c": 10.917}, "sites": [["Ga", "4c", 0.0881, 0.25, 0.1454], ["C", "4c", 0.149, 0.25, 0.5512], ["C", "4c", 0.287, 0.25, 0.4884], ["N", "4c", 0.3983, 0.25, 0.4382], ["H", "4c", 0.0595, 0.25, 0.4842], ["H", "8d", 0.1419, 0.127, 0.6087], ["Cl", "4c", 0.2501, 0.25, 1.001], ["Cl", "8d", 0.0923, 0.0016, 0.2534]], "relaxed_in": "r²SCAN+rVV10", "starting_structure": "a measured one from the Crystallography Open Database"}, "values": {"band_gap_eV": 6.52, "gap_type": "direct", "valence_top_at": "Γ", "conduction_bottom_at": "Γ", "least_direct_gap_eV": 6.52, "band_gap_with_spin_orbit_eV": 6.51}, "ground_state": {"method": "r²SCAN+rVV10", "program": "dft", "energy_above_hull_meV_per_atom": 200, "band_gap_eV": 5.55, "magnetic_order": "none"}, "notes_on_the_results": {"notes": ["The gap with spin–orbit coupling is HSE06's, less the 0.01 eV that the coupling takes from the gap in r²SCAN on this structure."]}, "run_times": {"this_property": ["HSE06 single point with band energies (40 atoms, 8 k-points, bands at 5 k-points): 23 s on 32 vCPUs (Intel Xeon).", "r²SCAN single point (40 atoms, 16 k-points): 31 s on 4 vCPUs (Intel Xeon).", "r²SCAN single point (40 atoms, 60 k-points): 14 s on 16 vCPUs (Intel Xeon).", "r²SCAN single point with band energies, 2 runs (40 atoms, 16 k-points): 12 s (bands at 40 k-points) and 14 s (bands at 4 k-points) on 16 vCPUs.", "r²SCAN+SOC single point with band energies (40 atoms, 16 k-points, with a search for the band edges over many further k-points): 27 s on 16 vCPUs (Intel Xeon).", "Together these used 32 vCPU-minutes.", "Of these, the runs added for a study of the band edges with spin–orbit coupling (methods run: r²SCAN, r²SCAN+SOC) used 20 vCPU-minutes.", "A calculation may also rest on runs that weren't added for it."]}}